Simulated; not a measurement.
{"formula": "SrPt2Zn2", "space_group": "I4/mmm", "property": "optical response and colour of a metal", "method": {"name": "r²SCAN", "program": "dft", "known_error": "In our tests on 21 metals, its reflectance near 633 nm missed the measured one by 4 percentage points in the median, but by 19 to 28 in copper, TiN and AuAl₂, and in an earlier test by 38 in VN."}, "notes": ["The spectrum is that of independent particles, without local fields or spin–orbit coupling. The free electrons' damping isn't calculated, but taken as 0.1 eV. The transitions between bands are smeared by 0.1 eV, and their lifetimes, which would smooth peaks and dips, are left out.", "A reflectance is a flat surface's at normal incidence, and the colour is that of its mirror reflection in daylight. They and ε are means over polarisations. The film is free-standing and has that mean ε, and the sunlight is AM1.5G. The sphere is far smaller than the wavelength, and a value for a range is a mean over photon energy.", "The lowest plasmon is taken as the first energy at which ε₁ rises through zero with an ε₂ under 2, or under 5 if that zero is sharp. The strongest peak of energy loss can lie far higher. Over 8 eV ε₁ often grazes zero, so the plasmon can be many eV wide, and another zero could have counted. Its energy hasn't been tested against measurement."], "structure": {"cell": {"a": 4.247, "c": 21.556}, "sites": [["Sr", "4e", 0, 0, 0.1308], ["Pt", "4d", 0, 0.5, 0.25], ["Pt", "4e", 0, 0, 0.4334], ["Zn", "4c", 0, 0.5, 0], ["Zn", "4e", 0, 0, 0.3161]], "relaxed_in": "r²SCAN", "starting_structure": "a calculated one from the Alexandria database"}, "values": {"unscreened_plasma_energy_of_free_electrons_eV": 4.25, "least_unscreened_plasma_energy_over_polarisations_eV": 2.27, "polarisation_of_plasmon_and_onset": "across c", "lowest_plasmon_eV": 11.3, "interband_onset_eV": null, "reflectance_percent": {"450 nm": 58, "550 nm": 62, "633 nm": 61, "650 nm": 61}, "permittivity_at_633_nm": {"ε1": -7.5, "ε2": 19}, "interband_ε2": {"0.5 eV": 35, "0.75 eV": 33, "1 eV": 38, "1.25 eV": 36, "1.5 eV": 24, "2 eV": 18, "3 eV": 7.5, "5 eV": 4.6}, "plasmonic_quality_−ε1/ε2_at_633_nm": 0.39, "colour_CIELAB": {"L*": 83, "a*": -2, "b*": 3, "C*": 3}, "sunlight_absorbed_by_an_opaque_piece_percent": 37, "daylight_through_a_10_nm_film_percent": 26, "width_of_hyperbolic_range_eV": 0.0, "absorption_of_a_small_sphere_in_water_um2_per_um3": {"400 to 700 nm": 22, "700 to 1350 nm": 5.2}, "mean_interband_ε2_from_800_to_2500_nm": 33}, "ground_state": {"method": "r²SCAN", "program": "dft", "energy_above_hull_meV_per_atom": 11, "magnetic_order": "none"}, "notes_on_the_results": {"notes": ["The free electrons' plasma energy is 4.25 eV (5.0 across c and 2.3 along c). The plasmon is given for light polarised across c, where the crystal conducts best. That polarisation's ε₁ first rises through zero at 6.23 eV, but with an ε₂ of 3.2 that is too damped to count as a plasmon. With such a loss a zero counts only if its width is under a fifth of its energy, and this one's width is more than that energy. The lowest zero that is sharp, or has little loss, is the plasmon at 11.30 eV.", "Up to 8 eV, the mean ε₂ of the transitions between bands has a local peak of 40 at 1.1 eV. For light polarised across c, the ε₂ of the transitions between bands is already over 1 at 0.3 eV, the lowest energy that is looked at, so no onset is given. A clear window, in which it stays under 1 just above the plasmon, is looked for only where the plasmon lies under 5 eV.", "At 633 nm, by axis, ε is −3.8 + 18i across c and −15 + 22i along c. Depending on the polarisation, it reflects 56% across c and 70% along c, a contrast of 14 points.", "The absorption of a small sphere of it in water has no strong, clear peak between 0.5 and 5 eV, but rises to 79 μm² per μm³ by 5 eV. The sphere's plasmon needs ε₁ near −3.5 and a small ε₂.", "From 0.3 eV, the lowest energy that is looked at, to 1.17 eV, ε₁ is negative for one polarisation and positive for another, and that is the widest of several such stretches. But to count as hyperbolic it has to be larger in size than ε₂ in both, and no such range is 0.05 eV wide. Within that stretch it comes nearest at 0.56 eV, where ε is −68 + 43i across c and 38 + 39i along c."]}, "run_times": {"this_property": ["r²SCAN single point with independent-particle optics (10 atoms, 324 k-points, 162-point k-mesh for the optics, 158 bands, k·p interpolation between the k-points): 5.4 min on 4 vCPUs (Intel Xeon)."]}}